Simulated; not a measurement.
{"formula": "SbAsSe3", "space_group": "Pnma", "property": "band gap", "method": {"name": "HSE06, without phonons or spin–orbit coupling, but for the values that name the coupling", "program": "dft"}, "notes": ["HSE06's band edges were sought on its k-mesh, at points where the ground state's bands lie at or near their edges, and where its own levels pointed to a narrower gap. So a place that symmetry doesn't fix is usually taken from those bands, and is only rough.", "The change that spin–orbit coupling makes to the gap is from HSE06 made self-consistent with it.", "Coordinates of k are in the reciprocal axes of the conventional cell."], "values": {"band_gap_eV": 0.92, "gap_type": "indirect", "valence_top_at": "near k = (0.29, 0, 0)", "conduction_bottom_at": "near k = (0.45, 0, 0)", "least_direct_gap_eV": 0.98, "least_direct_gap_at": "near k = (0.42, 0, 0)", "band_gap_with_spin_orbit_eV": 0.89, "least_direct_gap_with_spin_orbit_eV": 0.94}, "structure": {"cell": {"a": 9.62, "b": 3.873, "c": 13.865}, "sites": [["Sb", "4c", 0.0292, 0.25, 0.1361], ["As", "4c", 0.147, 0.25, 0.5549], ["Se", "4c", 0.1656, 0.25, 0.9725], ["Se", "4c", 0.2992, 0.25, 0.71], ["Se", "4c", 0.5021, 0.25, 0.1199]], "relaxed_in": "r²SCAN+rVV10", "starting_structure": "a calculated one from the Alexandria database"}, "ground_state": {"method": "r²SCAN+rVV10", "program": "dft", "energy_above_hull_meV_per_atom": 14, "band_gap_eV": 0.66, "band_gap_with_spin_orbit_eV": 0.63, "magnetic_order": "none"}, "notes_on_the_results": {"notes": ["At their nearest, the two edges' k-points lie 0.11 Å⁻¹ apart."], "on_the_method": {"known_error": "In our tests on 27 semiconductors to which it gave under 1 eV, HSE06 missed the measured gap by 0.2 eV on average."}}, "run_times": {"this_property": ["HSE06 single point with band energies (20 atoms, 32 k-points, bands at 9 k-points): 8.3 min on 32 vCPUs (AMD EPYC).", "HSE06 single point with band energies (20 atoms, 10 k-points, bands at 3 k-points): 3.0 min on 16 vCPUs (AMD EPYC).", "HSE06+SOC single point with band energies (20 atoms, 10 k-points, bands at 3 k-points): 41 min on 8 vCPUs (AMD EPYC).", "Together these used 11 vCPU-hours."]}}